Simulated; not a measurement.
{"film": "amorphous In–Zn oxide (In:Zn = 2:1)", "defect": "one added H", "method": "Plane-wave PAW DFT in VASP 6.6.1, with the potentials In_d, Ga_d_GW, Zn, O and H, at 450 eV, in a periodic amorphous cell of about 72 metal atoms, made self-consistent at the one k-point (¼, ¼, ¼). Each run begins with a rough one in PBEsol, which in a charged cell gives a BRMIX warning, as it starts from neutral atoms. Every run is a single point at a structure that r²SCAN relaxed in our DFT code, in a cell that a learned potential had quenched. A defect's structure is a minimum from a search about one site. It needn't be the lowest there, nor its charge the stable one. The cell has one defect for about 100 O, and a uniform background cancels any charge. Its O are matched to the perfect film's by the least movement, which also names any vacant site, and a distance from the defect is from the nearest of that site and its H. The O K edge is the absorption of X-rays by one O's 1s electron, in the dipole approximation, as the mean of three polarisations. The cell is made self-consistent, without spin, with a whole 1s electron or half of one taken from that O and from the cell, in the meta-GGA r²SCAN or LAK. With that density held, the empty levels are found at four special k-points. A line's energy is its level, plus the cost in total energy of the whole hole in the same functional, plus one constant for each method, which puts crystalline ZnO's highest peak at 537.6 eV, the median of seven published spectra, which span 1.1 eV. Lines are Gaussians, 1 eV wide at half height, and there are no vibrations or excitations of a second electron. Everything is for 528 to 548 eV. The edge is where the cross-section first reaches 0.25 Mb, the mean energy is weighted by it, and a peak is a maximum that stands out by 3% of the highest. An initial-state shift is the depth of r²SCAN's 1s level with no hole, less the mean in the perfect cell. For that, the levels of the half of the atoms that lie furthest from the defect are aligned with the perfect cell's. The O is the hydroxyl's, or at a vacancy the one within 4 Å whose level the vacancy changes most, up or down. It's compared with the O at the same site of the perfect film. A film's spectrum would be the mean over all its O. The initial-state shifts aren't corrected for the charged defect's periodic images or background. In, Ga and Zn count as bonded to O within 2.65, 2.35 and 2.5 Å, and to H within 2.45, 2.2 and 2.25, and H to O within 1.3.", "film's_making": "The film is modelled by 8 cubic, periodic and stoichiometric cells of 168 atoms, with no surface and no hydrogen of their own. A learned potential cooled each from a melt, at 30 K/ps from 1,900 to 700 K, at no pressure. Most compositions were cooled more slowly, but those like this one then tend to crystallise. r²SCAN relaxed the cells to zero pressure, though a cube keeps a shear stress of about 1 GPa, and aged them: it put a vacancy (neutral, and +2) or a proton at each O, or a hydride beside each metal atom, relaxed, undid that and relaxed again, and kept any form that was over 0.04 eV lower with no O–O or metal–metal bond. A wider search can still find lower ones. A sputtered or ALD film isn't made so, and its structure may differ.", "known_errors": "At three sites in r²SCAN with a whole hole, a 3×3×3 mesh in place of the four k-points changed the cross-section by 1% on average, and moved the edge and peaks by at most 0.1 eV, though a faint peak can come or go. No larger cell was tried, and no second code has repeated a spectrum.", "lab_check": "Six measured peaks of crystalline β-Ga₂O₃, In₂O₃ and Mg(OH)₂ were compared with our nearest ones. On the scale that we had fixed beforehand, from the highest peaks of ZnO and MgO, r²SCAN's with a whole hole were 1.0 eV off on average, or 30% of the peaks' spacing, which misses our bar of 15%. That matched different peaks of MgO, so after seeing the spectra we set the scale here on ZnO alone. On it the miss is 0.5 eV (15%) with a whole hole in either functional, which is no fresh test. Half a hole does as well on the oxides, but gives no separate first peak in the hydroxide. The heights weren't checked, and we found no measured spectrum of a film like these or of a defect.", "series": "O K edges: added H atoms in amorphous In–Zn oxide (In:Zn = 2:1)", "cell": {"name": "cell 6, site 77", "atoms_with_no_defect": "In48 Zn24 O96", "side_Å": 13.01, "film's_density_g/cm³": 6.48}, "charge": "+1", "hydrogen_is": "a hydroxyl", "atoms_within_4_Å_of_the_defect_or_described_below,_by_their_numbers_in_this_cell,_xyz_in_Å": "H 168: 0.00 0.00 0.00; O 85: -0.10 0.15 0.97; O 77: 0.23 -0.14 -1.97; Zn 52: -0.77 -1.58 1.69; O 102: -1.14 -2.30 -0.12; Zn 71: 0.41 -1.99 -1.62; In 40: 1.95 0.87 1.72; In 41: -1.06 1.45 -2.24; In 45: -0.67 2.53 1.21; Zn 67: 1.91 -2.17 0.69; O 96: 2.98 -0.38 0.36; O 143: 1.46 2.62 0.42; O 76: -1.91 2.46 -0.54; In 19: -2.91 -1.56 -0.93; O 148: -2.81 0.19 -2.04; O 117: 0.39 1.88 2.91; O 151: 0.98 -2.44 2.36; Zn 51: 1.74 2.78 -1.47; O 100: 2.12 -2.80 -1.10; Zn 49: 1.68 0.08 -3.39; O 80: -3.76 -0.05 0.63; O 113: 2.69 1.44 -2.50", "O": "atom 85", "is": "a hydroxyl's O", "neighbours_(and_how_many_O_each_metal_has)": "Zn at 1.99 Å (4 O), In at 2.30 Å (6 O), In at 2.46 Å (6 O); H at 0.983 Å", "from_the_defect_Å": 0.98, "in_the_perfect_film": "Zn at 1.89 Å (4 O), In at 2.16 Å (6 O), In at 2.21 Å (6 O)", "moved_from_there_Å": 0.15, "initial-state_shift_in_r²SCAN_eV": 1.17, "of_which_the_change_from_the_perfect_film_eV": 1.56, "absorption_in_the_perfect_film": {"cross-section_in_Mb_at_every_0.5_eV_from_528_eV": {"r²SCAN, whole hole": "0.00 0.00 0.00 0.01 0.03 0.10 0.25 0.50 0.76 0.97 1.06 0.87 0.63 0.57 0.55 0.50 0.47 0.53 0.56 0.55 0.54 0.51 0.49 0.49 0.46 0.45 0.52 0.59 0.57 0.51 0.47 0.45 0.42 0.40 0.40 0.39 0.38 0.38 0.38 0.38 0.39", "r²SCAN, half a hole": "0.00 0.00 0.01 0.03 0.08 0.18 0.34 0.53 0.70 0.94 1.16 1.06 0.90 0.73 0.62 0.57 0.59 0.67 0.67 0.64 0.63 0.62 0.61 0.57 0.51 0.54 0.67 0.70 0.63 0.59 0.57 0.54 0.49 0.47 0.47 0.44 0.44 0.44 0.43 0.44 0.44", "LAK, whole hole": "0.00 0.00 0.00 0.01 0.04 0.12 0.28 0.54 0.81 0.97 1.00 0.83 0.61 0.56 0.54 0.48 0.46 0.50 0.52 0.53 0.52 0.50 0.47 0.48 0.45 0.44 0.50 0.57 0.55 0.49 0.47 0.45 0.41 0.40 0.40 0.39 0.37 0.37 0.37 0.38 0.39"}, "peaks_in_eV_(and_Mb)": {"r²SCAN, whole hole": "532.9 (1.07), 537.0 (0.56), 541.6 (0.59)", "r²SCAN, half a hole": "533.0 (1.16), 536.8 (0.68), 541.3 (0.71)", "LAK, whole hole": "532.8 (1.01), 537.3 (0.53), 541.6 (0.57)"}, "edge_eV": {"r²SCAN, whole hole": 530.99, "r²SCAN, half a hole": 530.76, "LAK, whole hole": 530.92}, "mean_energy_eV": {"r²SCAN, whole hole": 538.41, "r²SCAN, half a hole": 538.43, "LAK, whole hole": 538.37}}, "absorption_with_the_defect": {"cross-section_in_Mb_at_every_0.5_eV_from_528_eV": {"r²SCAN, whole hole": "0.00 0.00 0.00 0.00 0.00 0.00 0.00 0.00 0.02 0.06 0.17 0.39 0.69 0.93 1.00 0.94 0.90 1.05 1.13 0.92 0.82 0.88 0.93 0.80 0.68 0.63 0.55 0.50 0.48 0.45 0.47 0.47 0.45 0.41 0.39 0.40 0.40 0.38 0.36 0.36 0.35", "r²SCAN, half a hole": "0.00 0.00 0.00 0.00 0.00 0.00 0.00 0.01 0.04 0.10 0.22 0.41 0.60 0.78 0.90 0.84 0.73 0.69 0.73 0.79 0.85 1.07 1.21 1.10 1.02 0.94 0.82 0.73 0.66 0.64 0.65 0.62 0.55 0.49 0.49 0.51 0.48 0.45 0.44 0.42 0.39", "LAK, whole hole": "0.00 0.00 0.00 0.00 0.00 0.00 0.00 0.00 0.01 0.05 0.16 0.37 0.68 0.93 1.01 1.00 0.96 1.03 1.14 0.95 0.79 0.81 0.85 0.77 0.65 0.60 0.54 0.49 0.47 0.43 0.44 0.46 0.46 0.43 0.40 0.39 0.40 0.38 0.36 0.36 0.35"}, "peaks_in_eV_(and_Mb)": {"r²SCAN, whole hole": "534.9 (1.00), 536.8 (1.14), 538.9 (0.93)", "r²SCAN, half a hole": "535.1 (0.91), 539.0 (1.21)", "LAK, whole hole": "535.1 (1.01), 536.9 (1.14), 538.9 (0.86), 543.6 (0.47)"}, "edge_eV": {"r²SCAN, whole hole": 533.21, "r²SCAN, half a hole": 533.09, "LAK, whole hole": 533.26}, "mean_energy_eV": {"r²SCAN, whole hole": 539.28, "r²SCAN, half a hole": 539.84, "LAK, whole hole": 539.26}}, "change_from_the_perfect_film_eV": {"edge": {"r²SCAN, whole hole": 2.22, "r²SCAN, half a hole": 2.33, "LAK, whole hole": 2.34}, "mean energy": {"r²SCAN, whole hole": 0.86, "r²SCAN, half a hole": 1.41, "LAK, whole hole": 0.89}}, "run_times": ["r²SCAN ground state, with core levels and field gradients, in VASP, 2 runs (168 to 169 atoms): 589 to 628 s each on 16 vCPUs (AMD EPYC, Intel Xeon).", "r²SCAN single point with a core hole, and its absorption at that density, in VASP, 2 runs (168 to 169 atoms): 1,533 to 2,165 s each on 16 vCPUs (Intel Xeon).", "r²SCAN single point with half a core hole, and its absorption at that density, in VASP, 2 runs (168 to 169 atoms): 1,482 to 2,128 s each on 16 vCPUs (AMD EPYC).", "LAK single point with a core hole, and its absorption at that density, in VASP, 2 runs (168 to 169 atoms): 2,038 to 2,427 s each on 16 vCPUs (AMD EPYC, Intel Xeon).", "LAK ground state, with core levels and field gradients, in VASP, 2 runs (168 to 169 atoms): 744 to 1,012 s each on 16 vCPUs (AMD EPYC, Intel Xeon)."]}